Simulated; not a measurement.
{"formula": "TlAlGeS3", "space_group": "P2_1/m", "property": "point defect", "of": {"defect": "Ge vacancy"}, "method": {"name": "HSE06 supercell at one k-point, with the atoms held where r²SCAN left them after a search in PBEsol, and corrected for its size", "program": "VASP 6.6.1, with our DFT code for the band gap and the permittivities, and pydefect 0.10.1 for the correction"}, "notes": ["Charges from +2 to −2 were calculated, in a supercell of 48 atoms whose images lie 10.5 Å apart. There, at one mean-value k-point, away from Γ, VASP relaxed 24 defect structures with PBEsol, and then, with r²SCAN, the best at each charge that the defect held. A relaxation stops, often at its first step in the second functional, once it is predicted to gain under 4 meV more in the first or 8 meV in the second, and that gain is counted. One that runs out of steps may have up to 50 meV left. The size correction (after Kumagai and Oba) uses a static permittivity of 14 to 29 by axis.", "Only the nearest neighbours are listed, so longer bonds may be left out.", "A shallow level's depth isn't the hybrid's own, since the model takes its mass and permittivity from the study in r²SCAN.", "The remaining notes are on the crystal's structure and ground state.", "With spin–orbit coupling a gap in r²SCAN is usually too narrow, so it needn't be nearer the real one than the gap without."], "caution": "Some of these results are doubtful; see the notes after them.", "structure": {"cell": {"a": 8.073, "b": 3.593, "c": 10.081, "beta": 110.19}, "sites": [["Tl", "2e", 0.2228, 0.25, 0.2556], ["Al", "2e", 0.6257, 0.25, 0.1481], ["Ge", "2e", 0.1456, 0.25, 0.5592], ["S", "2e", 0.152, 0.25, 0.7917], ["S", "2e", 0.5937, 0.25, 0.9055], ["S", "2e", 0.6422, 0.25, 0.3962]], "relaxed_in": "r²SCAN", "starting_structure": "a calculated one from the Open Quantum Materials Database"}, "values": {"host_band_gap_eV": 1.11, "stable_charges": [0, -1, -2], "transition_levels": [{"charges": "0/-1", "above_valence_band_eV": 0.01, "below_conduction_band_eV": 1.1, "kind": "shallow acceptor"}, {"charges": "-1/-2", "above_valence_band_eV": 0.05, "below_conduction_band_eV": 1.06, "kind": "shallow acceptor"}]}, "ground_state": {"method": "r²SCAN", "program": "our DFT code", "energy_above_hull_meV_per_atom": 59, "magnetic_order": "none"}, "notes_on_the_results": {"notes": ["VASP then ran HSE06 on three of the defect's structures and on the perfect cell, with the atoms held. Those are the states that were stable in r²SCAN or might become so, and the hybrid hasn't tested any other charge. The valence-band top is the perfect cell's highest level, moved by r²SCAN's step from its k-point to the true top, and the gap of 1.1 eV is HSE06's by our DFT code. These values leave out spin–orbit coupling, which narrows the ground state's gap by 0.20 eV.", "As the Fermi level rises through the gap, the defect's charge goes from 0 to −1, then −2. (0/−1) is shallow: no deeper state of its hole was found, and a hydrogen-like model with a calculated band mass of 0.47 free-electron masses binds it by roughly 0.014 eV. (−1/−2) is shallow: no deeper state of its hole was found, and a hydrogen-like model with a calculated band mass of 0.47 free-electron masses binds it by roughly 0.054 eV. No positive state was found to be stable in the gap.", "Counting from the valence-band top, the study from r²SCAN's energies, in the same gap, has (0/−1) shallow, about 0.014 eV from the valence-band top by a hydrogen-like model; (−1/−2) shallow, about 0.054 eV from the valence-band top by a hydrogen-like model.", "At a charge of −2, one Tl atom nearby moves 1.0 Å towards the site, and then has 5 S at 2.93 to 3.52 Å.", "In HSE06 some of the charge is in a band at a charge of −1, so that state is left out.", "At a charge of 0 at least one starting structure didn't settle, or rearranged the whole cell, and is left out. At a charge of 0 or above, the vacancy's holes can bond the anions around it in many ways. So further starting structures brought those anions together, or moved one towards the empty site. The most promising new structures, if any, were also relaxed in r²SCAN, and count where it finds them clearly lower. A still lower one isn't ruled out.", "These further numbers aren't settled. A state at a charge of −1 isn't counted, since some of the charge is in a band. If it is counted, then by HSE06's own states, at 0, −1 and −2, (−1/−2) lies 0.13 eV above the valence-band top. The energy of so spread a hole depends on the cell. At its one k-point, the perfect crystal's highest filled level lies 0.17 eV below the valence-band top, and the hole gains up to 0.12 eV by exchange with itself.", "The remaining notes are on the crystal's structure and ground state.", "Without spin–orbit coupling, a narrow gap in r²SCAN of a compound of Sb, Te, Hg or Tl can be too wide as well as too narrow."], "on_the_method": {"known_error": "This sort of defect wasn't checked systematically, but donors' levels deeper than 0.1 eV were 0.3 eV from measured ones on average, and anion vacancies' 0.5 eV."}}, "run_times": {"this_property": ["Our DFT code, r²SCAN single point, 2 runs (12 atoms): 10 s (40 k-points) and 19 s (144 k-points) on 4 vCPUs (Intel Xeon).", "Our DFT code, HSE06 single point with band energies (12 atoms, 70 k-points, bands at 5 k-points): 5.9 min on 16 vCPUs (Intel Xeon).", "Our DFT code, r²SCAN single point with band energies (12 atoms, 70 k-points, bands at 4 k-points): 11 s on 4 vCPUs (Intel Xeon).", "Our DFT code, r²SCAN DFPT Γ-point phonons, permittivity and Born charges with their ground state (12 atoms, 72 k-points, further k-points of its own for the field's response): 58 s on 16 vCPUs (AMD EPYC).", "Our DFT code, r²SCAN DFPT Γ-point phonons with their ground state (12 atoms, 336 k-points): 74 s on 16 vCPUs (Intel Xeon).", "pydefect, finite-size charge corrections, 22 runs: 2 to 3 s each on 4 vCPUs, summing to 47 s.", "Its runs, timed or not, include those on the perfect crystal, and the semilocal search for the defect's structures."]}}